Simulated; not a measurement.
{"formula": "Ni2HfAl", "space_group": "Fm-3m", "property": "surface energy and work function", "of": {"face": "(1 1 1)", "terminations": ["Hf, with Ni at 0.87 Å beneath it as cut", "Ni, with Al at 0.87 Å beneath it as cut"]}, "method": {"name": "r²SCAN on a slab", "program": "dft", "known_error": "In our r²SCAN tests, work functions were 0.2 eV too low on average and up to 0.7 (37 faces of 16 crystals), and five elements' mean surface energies within 21% of measurement; compounds' are untested."}, "notes": ["The slab has no spin, so any moment that Ni would take up at the face is left out.", "The surface stress is rough: in our test on one face of a metal, it went from 0.8 to 1.9 N/m with the mesh and the thickness.", "The cut breaks 25.3 Ni–Hf (2.62 Å), 19.0 Hf–Al (3.02 Å), 19.0 Ni–Ni (3.02 Å) and 12.7 Ni–Al (2.62 Å) bonds per nm², for the two new faces together.", "The slab's two sides differ, so its energy and stress are their means, and any pair of numbers is in the order of the terminations.", "The slab is bare and stoichiometric. A learned potential (PET-OMat) chose its cut and starting positions, from which r²SCAN relaxed it, with its middle held. A reconstruction may have been missed, and no other thickness was tried.", "The values leave out spin–orbit coupling.", "The remaining notes are on the crystal's structure and ground state.", "A real form can lie above another if it is made at high pressure or temperature. DFT can also misrank two forms, as r²SCAN puts rutile above anatase, and hcp Co above bcc."], "structure": {"cell": {"a": 6.042}, "sites": [["Ni", "8c", 0.25, 0.25, 0.25], ["Hf", "4a", 0, 0, 0], ["Al", "4b", 0.5, 0.5, 0.5]], "relaxed_in": "r²SCAN", "starting_structure": "a calculated one from the Materials Project", "slab": {"atoms": 16, "thickness_A": 14.0, "surface_cell": {"a": 4.27, "b": 4.27, "gamma": 120.0}}}, "values": {"mean_surface_energy_J_per_m2": 2.28, "work_function_eV": [2.81, 4.15], "mean_tensile_surface_stress_averaged_over_directions_N_per_m": 4.2, "outer_atoms_move_out_from_slab_middle_A": [{"Hf": 0.0}, {"Ni": -0.28}]}, "ground_state": {"method": "r²SCAN", "program": "dft", "energy_above_hull_meV_per_atom": 17, "magnetic_order": "none"}, "notes_on_the_results": {"notes": ["Another cut of this face gives 2.25 J/m².", "The remaining notes are on the crystal's structure and ground state.", "The crystal lies 17 meV per atom above another structure of this formula, one from Alexandria in space group P6_3/mmc."]}, "run_times": {"this_property": ["The learned potential PET-OMat, first guess at the structure, which DFT may not use (4 atoms): 11 s on 4 vCPUs (AMD EPYC).", "The learned potential PET-OMat, screening and relaxations of candidate slabs, 3 runs (at most 112 atoms): from 25 s (1 face) to 96 s (8 faces) on 16 vCPUs, summing to 2.6 min.", "r²SCAN relaxation in a fixed cell, 5 runs (cell with vacuum): from 17 s (16 atoms, 81 k-points, 5 steps) to 63 s (32 atoms, 45 k-points, 5 steps) on 16 vCPUs (AMD EPYC), summing to 3.2 min.", "r²SCAN single point, 5 runs: from 31 s (20 atoms, 169 k-points, cell with vacuum) to 63 s (40 atoms, 81 k-points, cell with vacuum) on 16 vCPUs (AMD EPYC), summing to 3.6 min.", "r²SCAN single point, 5 runs: from 26 s (4 atoms, 3,211 k-points) to 49 s (16 atoms, 169 k-points, cell with vacuum) on 4 vCPUs (AMD EPYC), summing to 3.3 min.", "Together these used 2.7 vCPU-hours.", "These runs were for 5 cuts of its faces together."]}}